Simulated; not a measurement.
{"formula": "Ba7PSe5", "space_group": "Cmcm", "property": "relaxed structure and formation energy", "method": {"name": "r²SCAN+rVV10", "program": "dft"}, "notes": ["A learned potential took the relaxation's first steps, and DFT finished it. No distortion of lower symmetry was looked for, except any that an order of spins or orbitals brings, so the crystal may be unstable against one.", "The hull is built from a list of measured and predicted phases of these elements, in the same method. Most of those were relaxed by a learned potential and then loosely by DFT, which in a few left the potential's cell as it was.", "The states at the Fermi level are averaged over about 0.1 eV.", "A label such as Ba1 counts that element's sites, in the structure's order.", "The formation energy is relative to bcc Ba, black P (measured enthalpies usually start from red P or else from white P, which lies higher) and trigonal Se.", "Our list of phases has no other structure of this formula, so none was compared."], "values": {"formation_energy_eV_per_atom": -2.039, "energy_above_hull_meV_per_atom": 47, "cohesive_energy_eV_per_atom": 4.55, "band_gap_eV": 0.0, "states_at_fermi_level_per_eV_per_atom": 0.4, "unenhanced_sommerfeld_coefficient_mJ_per_K2_per_mol_of_atoms": 0.94, "density_g_per_cm3": 4.81, "volume_Å3_per_atom": 36.82, "magnetic_order": "none", "dimensions_of_bonding": 3, "is_polar": false, "nearest_neighbours_Å": {"Ba–Se": 3.15, "Ba–P": 3.16}, "neighbours": {"Ba1": "2 P at 3.16 Å and 2 Se at 3.21 Å [BaP₂Se₂ tetrahedron, angles 93 to 115°]", "Ba2": "5 Se (1 at 3.23, 2 at 3.26 and 2 at 3.29 Å) [BaSe₅ square pyramid]", "Ba3": "3 Se (1 at 3.15 and 2 at 3.28 Å) and 2 P at 3.39 Å [BaSe₃P₂ square pyramid]", "Ba4": "6 Se at 3.27 to 3.35 Å [BaSe₆ octahedron]", "P": "6 Ba (2 at 3.16 and 4 at 3.39 Å)", "Se1 and Se2": "6 Ba at 3.15 to 3.30 Å", "Se3": "6 Ba at 3.21 to 3.35 Å"}, "shortest_distances_of_other_pairs_Å": {"Ba–Ba": 3.76}, "lowest_mixture_of_other_formulas": [{"formula": "BaSe", "space_group": "Fm-3m", "share_of_atoms": 0.769, "formation_energy_eV_per_atom": -2.395, "structure_is_from": "the Materials Project"}, {"formula": "Ba5P3", "space_group": "P6_3/mcm", "share_of_atoms": 0.205, "formation_energy_eV_per_atom": -1.191, "structure_is_by_analogy": true}, {"formula": "Ba", "share_of_atoms": 0.026}], "energy_above_that_mixture_meV_per_atom": 47}, "structure": {"cell": {"a": 4.597, "b": 15.449, "c": 26.958}, "sites": [["Ba", "4c", 0, 0.4346, 0.25], ["Ba", "8f", 0, 0.0878, 0.6086], ["Ba", "8f", 0, 0.1887, 0.1802], ["Ba", "8f", 0, 0.3634, 0.5366], ["P", "4c", 0, 0.7943, 0.25], ["Se", "4a", 0, 0, 0], ["Se", "8f", 0, 0.275, 0.0745], ["Se", "8f", 0, 0.4534, 0.6495]], "relaxed_in": "r²SCAN+rVV10", "before_relaxation": {"source": "a calculated one from the Alexandria database", "space_group": "Cmcm", "cell": {"a": 4.649, "b": 15.531, "c": 27.613}, "sites": [["Ba", "4c", 0, 0.4392, 0.25], ["Ba", "8f", 0, 0.0868, 0.6076], ["Ba", "8f", 0, 0.1888, 0.1806], ["Ba", "8f", 0, 0.363, 0.5366], ["P", "4c", 0, 0.7937, 0.25], ["Se", "4a", 0, 0, 0], ["Se", "8f", 0, 0.2747, 0.0743], ["Se", "8f", 0, 0.4542, 0.6471]]}}, "notes_on_the_results": {"notes": ["Through its 0 to 2 P and 2 to 6 Se, each Ba shares edges with 2 to 12 Ba, and corners with 6 to 16 Ba (Ba–Se/P–Ba 87 to 180°).", "No moments survive from a start with parallel spins.", "Its Fermi level lies about 0.4 eV above a gap of about 1.5 eV, with 2 electrons between them for every 26 atoms."], "on_the_method": {"known_error": "On compounds with a large volume per atom in our tests, it missed measured formation enthalpies by 0.06 eV per atom and volumes by 1.7% on average. Its competing phases and elements may have used any of our builds. Put on one zero, their energies agreed within 0.13 meV per atom in nine of ten, but about one magnetic run in fifty ended in another state."}}, "run_times": {"relaxation_and_ground_state": ["The learned potential PET-MAD, first guess at the structure, which DFT may not use (26 atoms): 17 s on 4 vCPUs (AMD EPYC).", "r²SCAN+rVV10 single point, 3 runs (26 atoms): from 10 s (15 k-points, spin-polarised) to 21 s (48 k-points, light settings) on 16 vCPUs, summing to 52 s.", "r²SCAN+rVV10 relaxation, 2 runs (26 atoms): 44 s (96 k-points, 2 steps) and 88 s (48 k-points, 7 steps) on 16 vCPUs (Intel Xeon).", "r²SCAN+rVV10 single point with band energies (26 atoms, 48 k-points, bands at 86 k-points): 1.7 min on 16 vCPUs (Intel Xeon).", "Together these used 77 vCPU-minutes."]}}